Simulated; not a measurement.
{"formula": "Sr2Pd6In", "space_group": "C2/m", "property": "relaxed structure and formation energy", "method": {"name": "r²SCAN", "program": "dft", "known_error": "On alloys and other crystals with few anions or none in our tests, it missed measured formation enthalpies by 0.05 eV per atom and volumes by 1.5% on average. Its competing phases and elements may have used any of our builds. Put on one zero, their energies agreed within 0.13 meV per atom in nine of ten, but about one magnetic run in fifty ended in another state."}, "notes": ["A learned potential took the relaxation's first steps, and DFT finished it. No distortion of lower symmetry was looked for, except any that an order of spins or orbitals brings, so the crystal may be unstable against one.", "The hull is built from a list of measured and predicted phases of these elements, in the same method. Most of those were relaxed by a learned potential and then loosely by DFT, which in a few left the potential's cell as it was.", "In our tests the cohesive energies of 22 transition metals missed by 0.4 eV per atom on average, and a compound carries its elements' errors in proportion.", "The states at the Fermi level are averaged over about 0.1 eV.", "A label such as Pd1 counts that element's sites, in the structure's order.", "The formation energy is relative to fcc Sr (ferromagnetic in r²SCAN, unlike the real metal; the moments lower that metal by about 8 meV per Sr atom), fcc Pd (ferromagnetic in r²SCAN, unlike the real metal; the moments lower that metal by about 10 meV per Pd atom) and tetragonal In.", "Our list of phases has no other structure of this formula, so none was compared."], "structure": {"cell": {"a": 10.022, "b": 5.816, "c": 6.441, "beta": 104.36}, "sites": [["Sr", "4i", 0.3601, 0, 0.171], ["Pd", "4i", 0.1159, 0, 0.6718], ["Pd", "8j", 0.1395, 0.2608, 0.326], ["In", "2a", 0, 0, 0]], "relaxed_in": "r²SCAN", "before_relaxation": {"source": "a calculated one from the Alexandria database", "space_group": "C2/m", "cell": {"a": 10.169, "b": 5.926, "c": 6.414, "beta": 104.23}, "sites": [["Sr", "4i", 0.3599, 0, 0.1727], ["Pd", "4i", 0.1179, 0, 0.6714], ["Pd", "8j", 0.139, 0.264, 0.3243], ["In", "2a", 0, 0, 0]]}}, "values": {"formation_energy_eV_per_atom": -0.568, "energy_above_hull_meV_per_atom": 61, "cohesive_energy_eV_per_atom": 3.97, "band_gap_eV": 0.0, "states_at_fermi_level_per_eV_per_atom": 0.32, "unenhanced_sommerfeld_coefficient_mJ_per_K2_per_mol_of_atoms": 0.76, "density_g_per_cm3": 8.48, "volume_Å3_per_atom": 20.2, "magnetic_order": "none", "dimensions_of_bonding": 3, "is_polar": false, "nearest_neighbours_Å": {"Pd–In": 2.65, "Sr–Pd": 3.05}, "neighbours": {"Sr": "11 Pd (6 at 3.05 to 3.07 and 5 at 3.49 to 3.52 Å) and 3 In (1 at 3.50 and 2 at 3.52 Å)", "Pd1": "1 In at 2.65 Å, 7 Pd at 2.75 to 2.98 Å and 3 Sr (2 at 3.07 and 1 at 3.52 Å)", "Pd2": "1 In at 2.68 Å, 6 Pd at 2.74 to 3.03 Å and 4 Sr (2 at 3.05 to 3.06 and 2 at 3.49 to 3.52 Å)", "In": "6 Pd (2 at 2.65 and 4 at 2.68 Å) and 6 Sr (2 at 3.50 and 4 at 3.52 Å) [distorted icosahedron]"}, "shortest_distances_of_other_pairs_Å": {"Sr–Sr": 3.97}, "lowest_mixture_of_other_formulas": [{"formula": "SrPd2", "space_group": "Fd-3m", "share_of_atoms": 0.667, "formation_energy_eV_per_atom": -0.661, "structure_is_from": "the Materials Project"}, {"formula": "Pd2In", "space_group": "Pnma", "share_of_atoms": 0.333, "formation_energy_eV_per_atom": -0.566, "structure_is_from": "the Materials Project"}], "energy_above_that_mixture_meV_per_atom": 61}, "notes_on_the_results": {"notes": ["No lower state came from starting with parallel spins."]}, "run_times": {"relaxation_and_ground_state": ["The learned potential PET-MAD, first guess at the structure, which DFT may not use (9 atoms): 17 s on 4 vCPUs (AMD EPYC).", "r²SCAN single point, 2 runs (9 atoms): 12 s (180 k-points, light settings) and 13 s (48 k-points, spin-polarised) on 4 vCPUs (AMD EPYC).", "r²SCAN single point, 3 runs (9 atoms): from 7 s (180 k-points, spin-polarised, light settings) to 21 s (540 k-points) on 16 vCPUs, summing to 36 s.", "r²SCAN relaxation, 2 runs (9 atoms): 11 s (245 k-points, 5 steps) and 20 s (540 k-points, 4 steps) on 16 vCPUs (AMD EPYC).", "r²SCAN single point with band energies (9 atoms, 240 k-points, bands at 369 k-points): 15 s on 16 vCPUs (AMD EPYC).", "Together these used 25 vCPU-minutes."]}}